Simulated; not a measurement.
{"formula": "RhAs3", "space_group": "Im-3", "property": "the elastic constants, and the bulk, shear and Young's moduli", "method": {"name": "small strains, starting from the crystal as relaxed in RPBE", "program": "our DFT code", "run_in": "RPBE", "as_run": ["Our DFT code strained the relaxed crystal, in RPBE."], "in_general": "The cell is strained slightly along each independent direction, its atoms are relaxed, and the elastic constants are read from the stresses, in the ground state's own method and magnetic order. The moduli are Hill's means for a dense polycrystal at 0 K. They say how a perfect crystal gives at first, and nothing of when it yields or breaks. Our DFT code, VASP or ABINIT gives the forces and stresses, and our own scripts fit the constants to them. Outside our DFT code they also relax the atoms, and they correct VASP's stress for its cutoff."}, "notes": ["Our DFT code strained the relaxed crystal, in RPBE."], "values": {"bulk_modulus_in_GPa": 109, "shear_modulus_in_GPa": 70, "Young's_modulus_in_GPa": 173}, "structure": {"cell": {"a": 8.62}, "sites": [["Rh", "8c", 0.25, 0.25, 0.25], ["As", "24g", 0, 0.1464, 0.3486]], "relaxed_in": "RPBE", "starting_structure": "a measured one from the Crystallography Open Database"}, "notes_on_the_results": {"notes": ["Elastic constants in GPa (atoms relaxed under strains of about 2%): C₁₁ = 208, C₁₂ = 58.7, C₄₄ = 67.3.", "A polycrystal, by Hill's mean: bulk modulus 109 GPa, shear modulus 70.2 GPa, Young's modulus 173 GPa, Poisson's ratio 0.23."]}, "run_times": {"this_calculation": ["Our DFT code, RPBE relaxation in a fixed cell for the elastic constants, 2 runs (16 atoms, 9×9×9 k-mesh, 5 steps): 80 s to 1.9 min each on 16 vCPUs (AMD EPYC)."]}}